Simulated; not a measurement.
{"formula": "Ba3As2", "space_group": "P-3m1", "property": "effective masses", "method": {"name": "r²SCAN+rVV10 without spin–orbit coupling or phonons, as the bare bands' conductivity masses, averaged over each edge's carriers at 300 K", "program": "The DFT code and BoltzTraP2 26.3.1", "known_error": "In our tests against HSE06 with spin–orbit coupling, r²SCAN's mean masses were 8% off for the electrons of 12 semiconductors and 13% off for the holes of nine, which were mostly too light."}, "notes": ["A carrier's mass is the harmonic mean over directions.", "The distance to the next band is the least at one k-point, among the states within 0.1 eV of the edge."], "caution": "The crystal's structure or ground state is in some doubt; see the notes after the results.", "structure": {"cell": {"a": 5.563, "c": 6.985}, "sites": [["Ba", "1a", 0, 0, 0], ["Ba", "2d", "1/3", "2/3", 0.3026], ["As", "2d", "1/3", "2/3", 0.7849]], "relaxed_in": "r²SCAN+rVV10", "starting_structure": "a calculated one from the Alexandria database"}, "values": {"electron_mass_mₑ": 0.41, "electron_masses_by_direction_mₑ": {"in the ab plane": 0.41, "along c": 0.4}, "electron_density_of_states_mass_mₑ": 0.62, "effective_density_of_conduction_states_at_300_K_per_cm3": 1.2e+19, "conduction_bottom_at": "K", "distance_to_the_next_conduction_band_eV": 1.56, "hole_mass_mₑ": 0.49, "hole_masses_by_direction_mₑ": {"in the ab plane": 1.5, "along c": 0.21}, "hole_density_of_states_mass_mₑ": 0.64, "effective_density_of_valence_states_at_300_K_per_cm3": 1.3e+19, "valence_top_at": "Γ", "distance_to_the_next_valence_band_eV": 0.84}, "ground_state": {"method": "r²SCAN+rVV10", "program": "dft", "energy_above_hull_meV_per_atom": 25, "magnetic_order": "none"}, "notes_on_the_results": {"notes": ["The remaining notes are on the crystal's structure and ground state.", "The crystal lies 25 meV per atom above another structure of this formula, one built by analogy with a form of Ba₃P₂, in space group I-42d.", "In r²SCAN+rVV10, a gap as narrow as this crystal's is often half the real one, or less."]}, "run_times": {"this_property": ["r²SCAN+rVV10 single point with band energies, 2 runs (5 atoms, 144 k-points): 8 s (bands at 38 k-points) and 9 s (bands at 137 k-points) on 4 vCPUs (AMD EPYC).", "r²SCAN+rVV10 single point with band energies, 4 runs (5 atoms, 144 k-points): from 6 s (bands at 157 k-points) to 10 s (bands at 320 k-points) on 16 vCPUs (AMD EPYC), summing to 30 s.", "BoltzTraP2, band interpolation and Boltzmann transport (5 atoms, 2 bands, 526 irreducible k-points): 19 s on 4 vCPUs (AMD EPYC).", "Together these used 10 vCPU-minutes."]}}